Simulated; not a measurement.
{"formula": "Ba6Ag5Sn", "space_group": "Immm", "property": "optical response and colour of a metal", "method": {"name": "r²SCAN", "program": "dft", "known_error": "In our tests on 21 metals, its reflectance near 633 nm missed the measured one by 4 percentage points in the median, but by 19 to 28 in copper, TiN and AuAl₂, and in an earlier test by 38 in VN."}, "notes": ["The spectrum is that of independent particles, without local fields or spin–orbit coupling. The free electrons' damping isn't calculated, but taken as 0.1 eV. The transitions between bands are smeared by 0.1 eV, and their lifetimes, which would smooth peaks and dips, are left out.", "A reflectance is a flat surface's at normal incidence, and the colour is that of its mirror reflection in daylight. They and ε are means over polarisations. The film is free-standing and has that mean ε, and the sunlight is AM1.5G. The sphere is far smaller than the wavelength, and a value for a range is a mean over photon energy. The dip is the lowest clear local minimum from 390 to 750 nm, and its place is only rough.", "r²SCAN puts the filled d bands of Ag too high, so any transitions from them begin too low, in a true metal by some tenths of an eV.", "The lowest plasmon is taken as the first energy at which ε₁ rises through zero with an ε₂ under 2, or under 5 if that zero is sharp. The strongest peak of energy loss can lie far higher."], "values": {"unscreened_plasma_energy_of_free_electrons_eV": 2.75, "least_unscreened_plasma_energy_over_polarisations_eV": 2.41, "polarisation_of_plasmon_and_onset": "along a", "lowest_plasmon_eV": 6.49, "interband_onset_eV": null, "reflectance_percent": {"450 nm": 47, "550 nm": 36, "633 nm": 33, "650 nm": 35}, "permittivity_at_633_nm": {"ε1": 0.91, "ε2": 6.7}, "dip_in_reflectance": {"wavelength_nm": 610, "reflectance_percent": 32}, "interband_ε2": {"0.5 eV": 33, "0.75 eV": 32, "1 eV": 27, "1.25 eV": 16, "1.5 eV": 11, "2 eV": 6.8, "3 eV": 9.0, "5 eV": 4.5}, "colour_CIELAB": {"L*": 66, "a*": 1, "b*": -12, "C*": 12}, "sunlight_absorbed_by_an_opaque_piece_percent": 49, "daylight_through_a_10_nm_film_percent": 44, "width_of_hyperbolic_range_eV": 0.0, "absorption_of_a_small_sphere_in_water_um2_per_um3": {"400 to 700 nm": 23, "700 to 1350 nm": 11}, "mean_interband_ε2_from_800_to_2500_nm": 23}, "structure": {"cell": {"a": 5.782, "b": 8.304, "c": 17.448}, "sites": [["Ba", "4g", 0, 0.2469, 0], ["Ba", "8l", 0, 0.2497, 0.3334], ["Ag", "2b", 0, 0.5, 0.5], ["Ag", "4i", 0, 0, 0.1669], ["Ag", "4j", 0.5, 0, 0.3347], ["Sn", "2c", 0.5, 0.5, 0]], "relaxed_in": "r²SCAN", "starting_structure": "a calculated one from the Alexandria database"}, "ground_state": {"method": "r²SCAN", "program": "dft", "energy_above_hull_meV_per_atom": 67, "magnetic_order": "none"}, "notes_on_the_results": {"notes": ["The free electrons' plasma energy is 2.75 eV (3.1 along a, 2.7 along b and 2.4 along c). The plasmon is given for light polarised along a, where the crystal conducts best. That polarisation's ε₁ first rises through zero at 1.98 eV, but with an ε₂ of 6.2 that is too damped to count as a plasmon. The lowest zero that is sharp, or has little loss, is the plasmon at 6.49 eV. By axis, the lowest plasmons are: 6.49 eV (a zero at 1.98 eV is too damped) along a, 6.51 eV (a zero at 0.67 eV is too damped) along b and none under 8 eV (a zero at 0.63 eV is too damped) along c.", "Up to 8 eV, the mean ε₂ of the transitions between bands has local peaks of 12 at 2.6 eV, 4.7 at 4.8 eV and 2.4 at 6.9 eV. For light polarised along a, the ε₂ of the transitions between bands is already over 1 at 0.3 eV, the lowest energy that is looked at, so no onset is given. A clear window, in which it stays under 1 just above the plasmon, is looked for only where the plasmon lies under 5 eV.", "At 633 nm, by axis, ε is −0.27 + 6.2i along a, 1.2 + 7.1i along b and 1.8 + 6.7i along c. Depending on the polarisation, it reflects 35% along a, 33% along b and 31% along c, a contrast of 4 points.", "Between 0.5 and 5 eV, a small sphere of it in water absorbs with its most prominent peak at 4.08 eV, where its cross-section for each volume is 81 μm² per μm³ and ε is −1.5 + 4.5i for the polarisation that absorbs most. The sphere's plasmon needs ε₁ near −3.5 and a small ε₂.", "From 6.50 eV to 6.81 eV, ε₁ is negative for one polarisation and positive for another, and that is the widest of several such stretches. But to count as hyperbolic it has to be larger in size than ε₂ in both, and no such range is 0.05 eV wide. Within that stretch it comes nearest at 6.54 eV, where ε is 0.12 + 1.8i along a, 0.08 + 1.7i along b and −0.10 + 1.8i along c."]}, "run_times": {"this_property": ["r²SCAN single point with independent-particle optics (12 atoms, 144 k-points, 227 bands, k·p interpolation between the k-points): 3.4 min on 4 vCPUs (AMD EPYC)."]}}